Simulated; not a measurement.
{"material": "amorphous SiO₂/largely crystalline HfO₂ with an oxide layer of 50% Ag and 50% V", "family": "dipole layers between amorphous silica and largely crystalline hafnia", "design": {"dopant": "Ag", "codopant": "V", "share": 50}, "added_cations_1e14_per_cm2": {"Ag": 3.63, "V": 3.63}, "method": "Learned potentials made this structure. NEP89 quenched the two films, and PET-MAD relaxed them, and then, with every mass set to 25 u, melted the middle of the stack at 5000 K, held it at 3200 K for 4.5 ps, cooled it to 1400 K in 9 ps and then to 100 K, and relaxed it. r²SCAN at 500 eV (PAW, Γ point, dipole correction) then relaxed it for up to 12 steps, towards 0.12 eV/Å. Atoms tagged 0 stayed where the potentials put them, and those tagged 2 moved as one body. The undoped stacks' and crystalline oxides' values were calculated beforehand in the DFT code, with the same PAW files. A threshold shift is the vacuum step of a blank, which is the same stack with a layer of HfO₂, less this stack's.", "check_against_measurements": "This method missed its check: for six elements, differences between mean shifts were 0.32 V off, where 0.25 was allowed and predicting no change gives 0.44. That supports a large change's direction, and not its size. The other quantities are unchecked. No measured shift was compared for Ag. No measured shift was compared for V.", "limits": "There is no silicon channel, gate metal or fixed charge, and the layer was put at the interface by hand. The potentials have no explicit long-range electrostatics. PET-MAD's energies favour large dipoles more than r²SCAN's do, so it probably exaggerates differences between layers. The slab's free faces can set its gap. The melt's height is fixed by an assumed volume for each oxide, which the added thickness mostly repeats.", "note": "This is one small glass. Its step scatters from glass to glass by 0.6 to 1.2 V, depending on the layer, so only the mean of many is a prediction. A state's shares are as the DFT code divides it among the atoms, and another division would give other shares.", "zero_of_the_shifts": "The blank only adds HfO₂ to HfO₂, which should shift nothing, yet its vacuum step lies 0.26 ± 0.05 V from that of the stack with no layer, for an unknown cause. So the zero of these shifts is unsure by about that much, and those from the blank were mostly more negative than the measured ones.", "threshold_shift_of_all_cells_V": {"mean": -0.588, "standard_error": 0.077, "cells": 123, "mean_from_the_stack_with_no_layer": -0.32}, "r2SCAN": {"vacuum_step_hafnia_less_silica_eV": -2.174, "slab_gap_eV": 0.545, "highest_filled_state_shares": {"O": 0.44, "Si": 0.03, "Hf": 0.0, "Ag": 0.51, "V": 0.02}, "lowest_empty_state_shares": {"O": 0.23, "Si": 0.0, "Hf": 0.03, "Ag": 0.01, "V": 0.73}, "threshold_shift_V": 0.786, "largest_force_left_eV_per_angstrom": 0.109, "dopants": {"Ag": {"effective_coordination_number": 3.67, "oxygen_bond_angstrom": 2.31, "share_of_its_oxygens_on_Si": 0.19, "share_of_its_oxygens_on_Hf": 0.56}, "V": {"effective_coordination_number": 3.93, "oxygen_bond_angstrom": 1.745, "share_of_its_oxygens_on_Si": 0.11, "share_of_its_oxygens_on_Hf": 0.61}}, "Si_O_Si_bridges": 46, "oxygens_on_one_Si": 4, "O_O_bonds": 0}, "structure_from_the_learned_potentials": {"cell_angstrom": [10.5, 10.5, 29.0], "elements": "O O O Si O O Si Si O O O O O O Si O O Si Si O O O Si O O Si Si Si Si O O O Si Si O O O O O O O O O Si O Si O O O O O O Si Si Si O Si O Si O Si O O Si O Si Si O O O O O O O Hf O O O Hf O O O Hf O O O O Hf Hf Hf O Hf Hf Hf O Hf Hf O Hf O Hf Hf O O O Hf Hf O O O O O Hf O O O Hf O O O Hf Hf O Hf O Hf Hf O O O O O O O O O Hf O O O O O O O O Ag O O Ag O O Ag V O Ag O O O O V V O V O", "tags": "00101011101100111000011000001111010101111000110011001100011111110000110021212221121112122211212111211121221221111212221222212111111222112222121211111111111111111111", "positions_angstrom": [[1.993, 1.491, 8.717], [4.124, 2.274, 7.32], [10.065, 9.143, 12.156], [9.264, 4.665, 5.796], [8.46, 0.473, 10.268], [5.684, 2.677, 5.288], [4.851, 10.211, 9.413], [3.497, 4.836, 10.582], [7.824, 2.269, 11.755], [8.797, 4.752, 7.35], [4.216, 7.438, 12.198], [0.715, 5.651, 9.4], [2.145, 7.383, 7.78], [10.11, 0.345, 8.472], [6.378, 5.099, 10.614], [8.943, 8.586, 9.807], [3.343, 3.597, 9.567], [0.971, 0.713, 7.709], [4.201, 2.12, 5.714], [4.209, 0.537, 5.352], [8.827, 8.846, 5.805], [3.737, 1.886, 12.318], [8.804, 10.05, 9.034], [0.707, 1.694, 6.426], [6.186, 9.282, 5.785], [2.077, 8.446, 6.547], [9.853, 7.606, 6.115], [4.667, 9.713, 6.173], [3.252, 0.396, 11.908], [5.063, 8.684, 9.866], [1.058, 8.366, 16.439], [6.647, 4.623, 9.062], [0.854, 7.152, 8.744], [8.664, 3.494, 11.106], [7.365, 2.613, 7.419], [4.981, 4.492, 11.209], [4.688, 10.034, 7.761], [1.829, 8.301, 13.14], [10.168, 6.592, 11.515], [0.915, 8.216, 9.965], [1.634, 0.278, 12.16], [10.065, 7.369, 7.741], [2.804, 2.816, 5.141], [7.881, 3.848, 8.337], [3.553, 0.117, 10.341], [3.461, 8.3, 13.334], [1.689, 9.894, 7.152], [1.978, 3.761, 7.418], [10.189, 3.97, 11.522], [3.756, 6.316, 9.927], [3.549, 8.567, 5.872], [7.71, 10.076, 7.808], [0.868, 9.605, 12.987], [0.553, 5.29, 11.001], [2.926, 2.761, 8.287], [8.186, 3.61, 5.122], [1.425, 3.113, 6.033], [5.994, 0.751, 9.946], [7.173, 0.82, 11.16], [6.765, 10.453, 12.396], [4.787, 7.353, 10.681], [7.697, 4.746, 11.466], [3.898, 9.839, 12.992], [10.067, 8.124, 10.907], [9.304, 6.249, 5.379], [7.235, 2.443, 5.797], [7.643, 9.903, 6.198], [7.726, 0.898, 5.506], [6.26, 6.692, 10.712], [8.816, 3.272, 9.508], [0.268, 4.088, 5.462], [0.856, 7.983, 5.564], [8.28, 4.816, 23.825], [9.324, 8.352, 20.184], [1.736, 3.063, 23.449], [3.138, 5.025, 16.467], [8.278, 1.317, 23.821], [0.265, 10.064, 22.064], [9.651, 8.314, 22.35], [4.161, 1.345, 20.203], [6.492, 2.39, 17.324], [0.263, 3.066, 22.062], [2.829, 6.517, 19.743], [6.759, 8.37, 20.168], [9.315, 4.778, 20.183], [2.988, 10.071, 21.866], [1.363, 10.056, 18.19], [1.737, 10.064, 23.451], [1.737, 6.563, 23.445], [6.988, 6.564, 23.453], [3.677, 7.665, 14.816], [2.742, 3.11, 19.79], [4.403, 8.316, 22.348], [2.746, 10.01, 19.775], [3.031, 8.316, 23.817], [8.001, 10.097, 19.74], [7.867, 6.55, 19.706], [9.307, 6.623, 18.288], [6.984, 3.063, 23.45], [4.641, 1.977, 15.063], [2.03, 3.312, 16.493], [0.093, 4.928, 18.454], [0.588, 1.315, 23.877], [6.798, 1.412, 19.765], [3.031, 4.813, 23.816], [9.651, 1.314, 22.35], [0.177, 1.226, 18.587], [5.84, 8.318, 23.878], [5.513, 3.063, 22.06], [4.267, 4.293, 13.772], [9.329, 1.332, 20.189], [1.601, 8.278, 19.97], [7.907, 3.138, 19.821], [2.99, 6.566, 21.862], [0.47, 4.485, 16.514], [5.516, 6.566, 22.063], [4.398, 1.313, 22.35], [0.59, 4.817, 23.875], [1.555, 4.896, 19.946], [8.239, 10.064, 21.866], [6.986, 10.064, 23.45], [9.649, 4.815, 22.35], [8.281, 8.314, 23.823], [5.204, 1.212, 18.438], [0.59, 8.312, 23.876], [2.729, 6.972, 16.441], [0.147, 8.296, 18.518], [9.37, 10.046, 18.248], [2.849, 10.28, 15.732], [1.621, 1.239, 20.029], [6.863, 4.78, 19.492], [8.238, 6.564, 21.867], [0.265, 6.564, 22.056], [5.839, 4.814, 23.874], [4.208, 8.288, 20.234], [1.382, 6.549, 18.13], [4.402, 4.814, 22.346], [5.837, 1.314, 23.876], [2.984, 3.06, 21.862], [3.03, 1.316, 23.825], [4.041, 4.816, 20.143], [8.235, 3.068, 21.866], [1.146, 3.066, 18.447], [5.517, 10.065, 22.057], [6.504, 9.884, 18.258], [10.343, 2.277, 14.134], [2.106, 4.974, 11.472], [0.448, 10.194, 14.452], [5.195, 4.851, 17.785], [6.363, 7.137, 18.156], [7.556, 4.683, 16.223], [6.428, 1.048, 14.165], [3.733, 2.735, 13.896], [3.852, 7.315, 18.02], [5.904, 4.83, 14.933], [0.791, 1.356, 16.568], [2.071, 2.804, 14.541], [8.406, 2.234, 15.274], [4.15, 9.963, 18.323], [7.91, 3.097, 16.6], [1.319, 10.164, 16.05], [3.649, 2.598, 17.977], [5.521, 8.453, 18.809], [9.061, 3.037, 18.085]]}, "structure_after_r2SCAN": {"cell_angstrom": [10.5, 10.5, 29.0], "elements": "O O O Si O O Si Si O O O O O O Si O O Si Si O O O Si O O Si Si Si Si O O O Si Si O O O O O O O O O Si O Si O O O O O O Si Si Si O Si O Si O Si O O Si O Si Si O O O O O O O Hf O O O Hf O O O Hf O O O O Hf Hf Hf O Hf Hf Hf O Hf Hf O Hf O Hf Hf O O O Hf Hf O O O O O Hf O O O Hf O O O Hf Hf O Hf O Hf Hf O O O O O O O O O Hf O O O O O O O O Ag O O Ag O O Ag V O Ag O O O O V V O V O", "tags": "00101011101100111000011000001111010101111000110011001100011111110000110021212221121112122211212111211121221221111212221222212111111222112222121211111111111111111111", "positions_angstrom": [[1.993, 1.491, 8.717], [4.124, 2.274, 7.32], [10.028, 9.196, 12.104], [9.264, 4.665, 5.796], [8.487, 0.447, 10.298], [5.684, 2.677, 5.288], [4.886, 10.275, 9.388], [3.506, 4.86, 10.565], [7.844, 2.3, 11.746], [8.797, 4.752, 7.35], [4.126, 7.64, 12.182], [0.706, 5.658, 9.408], [2.145, 7.383, 7.78], [10.11, 0.345, 8.472], [6.381, 5.159, 10.591], [8.934, 8.569, 9.784], [3.343, 3.631, 9.547], [0.971, 0.713, 7.709], [4.201, 2.12, 5.714], [4.209, 0.537, 5.352], [8.827, 8.846, 5.805], [3.524, 2.155, 12.195], [8.804, 10.05, 9.032], [0.707, 1.694, 6.426], [6.186, 9.282, 5.785], [2.077, 8.446, 6.547], [9.853, 7.606, 6.115], [4.667, 9.713, 6.173], [3.158, 0.639, 11.751], [5.043, 8.756, 9.89], [0.843, 8.892, 16.232], [6.674, 4.686, 9.046], [0.854, 7.152, 8.744], [8.659, 3.533, 11.099], [7.365, 2.613, 7.419], [5.0, 4.505, 11.161], [4.688, 10.034, 7.761], [1.792, 8.602, 13.197], [10.193, 6.624, 11.532], [0.917, 8.224, 9.962], [1.546, 0.416, 11.914], [10.065, 7.369, 7.741], [2.804, 2.816, 5.141], [7.881, 3.848, 8.337], [3.59, 0.297, 10.24], [3.438, 8.613, 13.265], [1.689, 9.894, 7.152], [1.978, 3.761, 7.418], [10.184, 4.003, 11.535], [3.747, 6.364, 9.957], [3.549, 8.567, 5.872], [7.71, 10.076, 7.808], [0.784, 9.843, 12.866], [0.563, 5.316, 11.008], [2.926, 2.761, 8.287], [8.186, 3.61, 5.122], [1.425, 3.113, 6.033], [6.047, 0.788, 9.938], [7.202, 0.842, 11.169], [6.782, 10.505, 12.424], [4.754, 7.43, 10.7], [7.697, 4.791, 11.447], [3.849, 10.132, 12.849], [10.061, 8.142, 10.89], [9.304, 6.249, 5.379], [7.235, 2.443, 5.797], [7.643, 9.903, 6.198], [7.726, 0.898, 5.506], [6.217, 6.744, 10.778], [8.818, 3.288, 9.512], [0.268, 4.088, 5.462], [0.856, 7.983, 5.564], [8.012, 5.388, 23.567], [9.069, 8.915, 19.931], [1.468, 3.635, 23.191], [2.904, 5.568, 16.273], [8.009, 1.889, 23.562], [-0.004, 10.637, 21.806], [9.382, 8.886, 22.092], [3.911, 1.917, 19.94], [6.28, 3.01, 17.117], [-0.006, 3.638, 21.804], [2.575, 7.064, 19.503], [6.506, 8.927, 19.914], [9.058, 5.335, 19.925], [2.719, 10.643, 21.608], [1.119, 10.617, 17.936], [1.468, 10.636, 23.193], [1.468, 7.135, 23.187], [6.719, 7.136, 23.195], [3.729, 8.102, 14.768], [2.501, 3.67, 19.531], [4.134, 8.888, 22.089], [2.499, 10.586, 19.512], [2.762, 8.888, 23.559], [7.746, 10.66, 19.479], [7.617, 7.112, 19.44], [9.062, 7.184, 18.038], [6.715, 3.636, 23.192], [4.415, 2.291, 14.975], [1.794, 3.856, 16.252], [-0.148, 5.486, 18.195], [0.32, 1.887, 23.619], [6.543, 1.968, 19.517], [2.763, 5.386, 23.557], [9.382, 1.886, 22.092], [-0.074, 1.797, 18.336], [5.571, 8.89, 23.619], [5.244, 3.635, 21.801], [4.155, 4.592, 13.621], [9.076, 1.897, 19.941], [1.358, 8.849, 19.725], [7.656, 3.694, 19.545], [2.721, 7.138, 21.603], [0.246, 5.041, 16.266], [5.247, 7.138, 21.805], [4.13, 1.886, 22.092], [0.321, 5.389, 23.617], [1.302, 5.447, 19.707], [7.97, 10.637, 21.608], [6.718, 10.636, 23.191], [9.38, 5.387, 22.092], [8.013, 8.886, 23.565], [4.965, 1.787, 18.163], [0.322, 8.884, 23.618], [2.511, 7.509, 16.226], [-0.088, 8.848, 18.276], [9.127, 10.609, 18.005], [2.646, 10.753, 15.517], [1.365, 1.804, 19.778], [6.621, 5.344, 19.205], [7.969, 7.136, 21.609], [-0.003, 7.136, 21.797], [5.57, 5.386, 23.616], [3.974, 8.875, 19.982], [1.139, 7.096, 17.911], [4.133, 5.386, 22.087], [5.568, 1.886, 23.618], [2.716, 3.632, 21.604], [2.761, 1.888, 23.567], [3.792, 5.385, 19.901], [7.966, 3.64, 21.607], [0.914, 3.629, 18.199], [5.249, 10.638, 21.799], [6.261, 10.437, 17.998], [10.142, 2.607, 13.871], [2.115, 4.989, 11.463], [0.295, 10.621, 14.215], [5.004, 5.429, 17.431], [6.112, 7.697, 17.899], [7.516, 5.183, 15.847], [5.893, 1.113, 13.961], [3.568, 3.054, 13.756], [3.61, 7.881, 17.81], [5.841, 5.262, 14.605], [0.58, 1.89, 16.315], [1.909, 3.249, 14.342], [8.25, 2.647, 15.1], [3.902, 10.534, 18.06], [7.735, 3.604, 16.324], [1.112, 10.685, 15.842], [3.403, 3.152, 17.723], [5.261, 9.013, 18.546], [8.854, 3.552, 17.844]]}, "run_times": ["melt and quench of 2 cells with the learned potential PET-MAD, 64 runs (164 atoms): 2,254 to 5,257 s each on 4 vCPUs (AMD EPYC, Intel Xeon).", "r²SCAN relaxation, 126 runs (164 atoms): 85 to 1,202 s each on 16 vCPUs (AMD EPYC, Intel Xeon).", "HSE06 single point, 4 runs (164 atoms): 884 to 1,703 s each on 16 vCPUs (Intel Xeon)."]}